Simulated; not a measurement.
{"formula": "Ca2Ag3Au4", "space_group": "Fmmm", "property": "relaxed structure and formation energy", "method": {"name": "r²SCAN", "program": "dft", "known_error": "On alloys and other crystals with few anions or none in our tests, it missed measured formation enthalpies by 0.05 eV per atom and volumes by 1.5% on average. Its competing phases and elements may have used any of our builds. Put on one zero, their energies agreed within 0.13 meV per atom in nine of ten, but about one magnetic run in fifty ended in another state."}, "notes": ["A learned potential took the relaxation's first steps, and DFT finished it. No distortion of lower symmetry was looked for, except any that an order of spins or orbitals brings, so the crystal may be unstable against one.", "The values with spin–orbit coupling rest on a further run, with no atom moved. All the others leave it out.", "The hull is built from a list of measured and predicted phases of these elements, in the same method. Most of those were relaxed by a learned potential and then loosely by DFT, which in a few left the potential's cell as it was.", "In our tests the cohesive energies of 22 transition metals missed by 0.4 eV per atom on average, and a compound carries its elements' errors in proportion.", "The states at the Fermi level are averaged over about 0.1 eV.", "A label such as Ag1 counts that element's sites, in the structure's order.", "The formation energy is relative to fcc Ca, fcc Ag and fcc Au.", "Our list of phases has no other structure of this formula, so none was compared."], "structure": {"cell": {"a": 5.478, "b": 9.441, "c": 14.139}, "sites": [["Ca", "8i", 0, 0, 0.3555], ["Ag", "4a", 0, 0, 0], ["Ag", "8e", 0.25, 0.25, 0], ["Au", "16m", 0, 0.1629, 0.171]], "relaxed_in": "r²SCAN", "before_relaxation": {"source": "a calculated one from the Alexandria database", "space_group": "Fmmm", "cell": {"a": 5.527, "b": 9.532, "c": 14.294}, "sites": [["Ca", "8i", 0, 0, 0.3567], ["Ag", "4a", 0, 0, 0], ["Ag", "8e", 0.25, 0.25, 0], ["Au", "16m", 0, 0.1617, 0.1717]]}}, "values": {"formation_energy_eV_per_atom": -0.454, "energy_above_hull_meV_per_atom": 55, "cohesive_energy_eV_per_atom": 3.39, "band_gap_eV": 0.0, "states_at_fermi_level_per_eV_per_atom": 0.3, "unenhanced_sommerfeld_coefficient_mJ_per_K2_per_mol_of_atoms": 0.7, "density_g_per_cm3": 10.82, "volume_Å3_per_atom": 20.31, "magnetic_order": "none", "formation_energy_with_spin_orbit_eV_per_atom": -0.449, "band_gap_with_spin_orbit_eV": 0.0, "states_at_fermi_level_with_spin_orbit_per_eV_per_atom": 0.3, "dimensions_of_bonding": 3, "is_polar": false, "nearest_neighbours_Å": {"Ag–Ag": 2.73, "Au–Au": 2.78, "Ca–Au": 3.03}, "neighbours": {"Ca": "8 Au (2 at 3.03, 4 at 3.16 and 2 at 3.20 Å) and 6 Ag (4 at 3.41 and 2 at 3.42 Å)", "Ag1": "4 Ag at 2.73 Å, 4 Au at 2.86 Å and 4 Ca at 3.42 Å [icosahedron]", "Ag2": "4 Ag (2 at 2.73 and 2 at 2.74 Å), 4 Au at 2.90 Å and 4 Ca at 3.41 Å [icosahedron]", "Au": "4 Au (1 at 2.78, 1 at 3.08 and 2 at 3.20 Å), 3 Ag (1 at 2.86 and 2 at 2.90 Å) and 4 Ca (1 at 3.03, 2 at 3.16 and 1 at 3.20 Å)"}, "lowest_mixture_of_other_formulas": [{"formula": "CaAu2", "space_group": "Imma", "share_of_atoms": 0.667, "formation_energy_eV_per_atom": -0.763, "structure_is_from": "the Materials Project"}, {"formula": "Ag", "share_of_atoms": 0.333}], "energy_above_that_mixture_meV_per_atom": 55}, "notes_on_the_results": {"notes": ["No lower state came from starting with parallel spins."]}, "run_times": {"relaxation_and_ground_state": ["The learned potential PET-MAD, first guess at the structure, which DFT may not use (9 atoms): 12 s on 4 vCPUs (AMD EPYC).", "r²SCAN single point, 5 runs (9 atoms): from 11 s (192 k-points, light settings) to 29 s (480 k-points) on 4 vCPUs (AMD EPYC), summing to 93 s.", "r²SCAN relaxation, 2 runs (9 atoms): 10 s (245 k-points, 5 steps) and 13 s (480 k-points, 4 steps) on 16 vCPUs (AMD EPYC).", "r²SCAN single point with band energies (9 atoms, 245 k-points, bands at 195 k-points): 9 s on 16 vCPUs (AMD EPYC).", "r²SCAN single point with density of states (9 atoms, 108 k-points, 864-point k-mesh for the density of states): 11 s on 16 vCPUs (AMD EPYC).", "r²SCAN+SOC single point with density of states (9 atoms, 108 k-points, 864-point k-mesh for the density of states): 30 s on 16 vCPUs (AMD EPYC).", "Together these used 26 vCPU-minutes."]}}